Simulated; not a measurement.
{"formula": "LiCo(SO4)F", "space_group": "P-1", "property": "Bader charges", "method": {"name": "r²SCAN+U (U = 2.3 eV on Co), with Bader's analysis of the density", "program": "our DFT code", "known_error": "In our tests on over 100 crystals, our DFT code's and VASP's mean charges of an element differed by 0.01 e in the median, and by about 0.3 e at most, in perchlorates, where our DFT code's match a calculation with all the electrons."}, "notes": ["A Bader charge is not an oxidation state: in a salt it's usually smaller, and in an alloy it also counts how the atoms share the space.", "Our own script averages the atoms' charges, and gives any maximum of the density on a bond between two like atoms of a non-metal or metalloid to those atoms.", "The remaining notes are on the crystal's structure and ground state.", "In our tests on oxides, the gap in r²SCAN with a U missed measured ones by 0.5 eV on average, and was about as often too wide as too narrow.", "r²SCAN+U can choose the wrong magnetic order, or give one to a crystal that really has none."], "values": {"mean_charges_e": {"Li": 0.92, "Co": 1.54, "S": 4.09, "O": -1.44, "F": -0.8}, "mean_basin_volumes_Å3": {"Li": 3.3, "Co": 9.2, "S": 3.4, "O": 14.8, "F": 13.6}}, "structure": {"cell": {"a": 5.163, "b": 5.433, "c": 7.217, "alpha": 106.47, "beta": 108.25, "gamma": 99.05}, "sites": [["Li", "2i", 0.281, 0.6485, 0.3049], ["Co", "1a", 0, 0, 0], ["Co", "1b", 0, 0, 0.5], ["S", "2i", 0.3231, 0.6441, 0.7525], ["O", "2i", 0.088, 0.646, 0.8292], ["O", "2i", 0.2861, 0.7824, 0.5995], ["O", "2i", 0.3208, 0.3643, 0.6456], ["O", "2i", 0.4027, 0.2314, 0.0729], ["F", "2i", 0.1296, 0.918, 0.2604]], "relaxed_in": "r²SCAN+U (U = 2.3 eV on Co)", "starting_structure": "a calculated one from the Materials Project"}, "ground_state": {"method": "r²SCAN+U", "program": "our DFT code", "energy_above_hull_meV_per_atom": 6, "magnetic_order": "antiferromagnetic"}, "run_times": {"this_property": ["Our DFT code, r²SCAN+U single point with Bader charges (32 atoms, 120 k-points, spin-polarised): 88 s on 16 vCPUs (AMD EPYC)."]}}